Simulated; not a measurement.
{"material": "amorphous SiO₂/largely crystalline HfO₂ with an oxide layer of 50% Ce and 50% Y", "family": "dipole layers between amorphous silica and largely crystalline hafnia", "design": {"dopant": "Y", "codopant": "Ce", "share": 50}, "added_cations_1e14_per_cm2": {"Ce": 3.63, "Y": 3.63}, "method": "Learned potentials made this structure. NEP89 quenched the two films, and PET-MAD relaxed them, and then, with every mass set to 25 u, melted the middle of the stack at 5000 K, held it at 3200 K for 4.5 ps, cooled it to 1400 K in 9 ps and then to 100 K, and relaxed it. r²SCAN at 500 eV (PAW, Γ point, dipole correction) then relaxed it for up to 12 steps, towards 0.12 eV/Å. Atoms tagged 0 stayed where the potentials put them, and those tagged 2 moved as one body. The undoped stacks' and crystalline oxides' values were calculated beforehand in the DFT code, with the same PAW files. A threshold shift is the vacuum step of a blank, which is the same stack with a layer of HfO₂, less this stack's.", "check_against_measurements": "This method missed its check: for six elements, differences between mean shifts were 0.32 V off, where 0.25 was allowed and predicting no change gives 0.44. That supports a large change's direction, and not its size. The other quantities are unchecked. No measured shift was compared for Ce. Measured with Y alone, in other stacks: −0.14 V for 0.1 nm of its oxide, and −0.22 V for 0.7 nm (Zheng et al., IEEE Transactions on Electron Devices, 2022).", "limits": "There is no silicon channel, gate metal or fixed charge, and the layer was put at the interface by hand. The potentials have no explicit long-range electrostatics. PET-MAD's energies favour large dipoles more than r²SCAN's do, so it probably exaggerates differences between layers. The slab's free faces can set its gap. The melt's height is fixed by an assumed volume for each oxide, which the added thickness mostly repeats.", "note": "This is one small glass. Its step scatters from glass to glass by 0.6 to 1.2 V, depending on the layer, so only the mean of many is a prediction. A state's shares are as the DFT code divides it among the atoms, and another division would give other shares.", "zero_of_the_shifts": "The blank only adds HfO₂ to HfO₂, which should shift nothing, yet its vacuum step lies 0.26 ± 0.05 V from that of the stack with no layer, for an unknown cause. So the zero of these shifts is unsure by about that much, and those from the blank were mostly more negative than the measured ones.", "threshold_shift_of_all_cells_V": {"mean": -0.413, "standard_error": 0.062, "cells": 125, "mean_from_the_stack_with_no_layer": -0.145}, "r2SCAN": {"vacuum_step_hafnia_less_silica_eV": -1.418, "slab_gap_eV": 1.296, "highest_filled_state_shares": {"Si": 0.0, "O": 0.95, "Hf": 0.05, "Ce": 0.0, "Y": 0.0}, "lowest_empty_state_shares": {"Si": 0.0, "O": 0.04, "Hf": 0.0, "Ce": 0.96, "Y": 0.0}, "threshold_shift_V": -0.415, "largest_force_left_eV_per_angstrom": 0.059, "dopants": {"Ce": {"effective_coordination_number": 4.18, "oxygen_bond_angstrom": 2.171, "share_of_its_oxygens_on_Si": 0.56, "share_of_its_oxygens_on_Hf": 0.5}, "Y": {"effective_coordination_number": 5.09, "oxygen_bond_angstrom": 2.25, "share_of_its_oxygens_on_Si": 0.55, "share_of_its_oxygens_on_Hf": 0.41}}, "Si_O_Si_bridges": 37, "oxygens_on_one_Si": 22, "O_O_bonds": 0}, "structure_from_the_learned_potentials": {"cell_angstrom": [10.5, 10.5, 30.0], "elements": "Si O O O O Si O Si O O O O O O O O Si O O O O Si Si O Si Si Si Si O O O O O O O O O Si O O O Si Si O O O Si O Si Si Si Si O O Si O O O O O O O Si Si O O Si Si O Si O O Hf O O O Hf O O Hf O Hf Hf Hf O O O Hf Hf Hf O O O O O O O O O O O Hf O Hf Hf O O O Hf Hf O Hf O Hf O O O O O Hf Hf O O O O O Hf O O O O Hf Hf O Hf O O O O O O O Hf Hf O O Ce Y O O O Ce O Y O Y Ce O O O Y O Ce O O O", "tags": "1111100110011010000000000111011101111111110010011001101101101011000000012121111111212112121212121221222211211111112122222122211122122111222212221111111111111111111111", "positions_angstrom": [[2.692, 10.147, 11.382], [5.747, 4.694, 11.947], [6.833, 3.806, 16.687], [2.161, 6.238, 12.621], [4.077, 0.057, 10.674], [8.188, 0.898, 7.109], [1.486, 5.811, 5.46], [2.957, 7.578, 13.16], [10.361, 7.225, 11.858], [5.612, 6.841, 7.457], [10.018, 4.666, 8.72], [8.454, 8.425, 13.22], [1.043, 4.352, 20.219], [2.063, 1.444, 8.08], [8.752, 8.944, 10.661], [3.98, 1.221, 6.132], [5.26, 0.381, 6.702], [0.76, 6.857, 7.776], [5.217, 0.581, 8.303], [10.128, 4.132, 6.213], [8.543, 2.496, 7.436], [6.962, 6.324, 8.256], [1.515, 7.2, 6.37], [6.756, 0.891, 6.297], [4.861, 9.972, 9.411], [0.888, 5.958, 11.646], [1.153, 0.841, 13.511], [9.134, 6.118, 16.13], [9.312, 0.175, 6.135], [4.745, 9.146, 15.864], [7.758, 6.547, 11.514], [0.166, 4.604, 12.158], [3.102, 7.544, 6.583], [0.126, 10.113, 13.349], [7.611, 6.51, 16.469], [2.672, 8.655, 11.967], [6.265, 9.428, 10.021], [0.32, 0.916, 16.247], [1.564, 10.32, 10.262], [10.408, 1.68, 9.578], [6.374, 5.585, 9.557], [5.729, 4.509, 13.556], [1.259, 4.335, 6.174], [4.125, 8.691, 8.718], [1.401, 5.775, 10.111], [7.865, 5.227, 7.39], [2.407, 1.551, 6.45], [9.792, 2.17, 15.918], [8.805, 7.753, 11.777], [0.943, 5.465, 8.597], [9.067, 4.085, 7.469], [7.736, 9.157, 9.415], [8.332, 1.086, 18.44], [0.387, 9.993, 8.0], [9.876, 7.698, 18.406], [1.073, 1.103, 17.642], [1.448, 0.438, 5.754], [0.339, 2.186, 13.136], [9.934, 10.089, 15.965], [7.754, 7.709, 8.688], [2.494, 0.668, 12.639], [8.077, 10.421, 8.454], [7.0, 5.168, 10.993], [6.185, 2.707, 15.676], [0.643, 8.482, 5.817], [5.111, 9.277, 6.378], [0.287, 9.986, 6.376], [4.492, 8.036, 7.261], [2.027, 2.975, 5.716], [0.948, 0.635, 9.001], [1.867, 4.512, 7.677], [6.998, 1.324, 15.912], [8.356, 9.657, 23.001], [6.007, 6.32, 20.176], [4.475, 9.65, 24.487], [8.661, 2.718, 20.944], [1.67, 2.533, 19.265], [5.952, 2.682, 20.3], [4.598, 2.637, 16.123], [3.652, 7.773, 16.937], [8.447, 9.718, 20.859], [4.821, 4.182, 20.43], [0.521, 0.896, 24.098], [8.594, 3.004, 17.526], [7.241, 0.908, 22.718], [2.454, 6.14, 16.995], [5.173, 7.663, 18.29], [5.772, 0.903, 24.112], [4.339, 7.774, 20.241], [3.113, 6.141, 23.007], [0.017, 6.356, 19.087], [1.666, 9.643, 24.526], [4.732, 4.683, 18.406], [4.475, 6.145, 24.489], [3.312, 5.967, 20.692], [1.668, 6.141, 24.526], [8.286, 1.293, 12.376], [6.92, 6.157, 24.54], [1.67, 2.642, 24.525], [8.528, 6.202, 20.951], [4.525, 4.401, 22.524], [0.523, 7.894, 24.102], [4.521, 0.898, 22.526], [0.522, 4.394, 24.101], [1.99, 5.702, 19.014], [10.019, 7.376, 16.796], [4.478, 2.653, 24.481], [2.366, 3.882, 17.996], [9.328, 0.97, 20.244], [7.482, 7.911, 20.508], [0.799, 0.807, 20.195], [6.325, 5.81, 17.986], [10.081, 2.921, 18.902], [9.497, 4.51, 20.29], [9.768, 0.908, 22.514], [3.265, 2.847, 20.733], [9.772, 7.902, 22.519], [4.525, 7.893, 22.529], [9.725, 9.657, 24.472], [5.772, 4.403, 24.114], [8.358, 6.157, 23.007], [1.572, 0.946, 15.116], [7.243, 7.905, 22.721], [6.921, 2.655, 24.534], [6.918, 9.655, 24.531], [9.576, 4.629, 16.55], [3.631, 4.57, 16.25], [5.889, 9.119, 20.414], [1.994, 0.894, 22.71], [9.727, 6.152, 24.48], [3.151, 1.026, 18.87], [8.356, 2.658, 23.003], [3.111, 9.644, 23.008], [5.418, 0.274, 18.058], [1.889, 9.86, 19.136], [8.246, 7.942, 18.637], [9.77, 4.405, 22.518], [1.999, 7.892, 22.717], [7.243, 4.41, 22.723], [1.995, 4.393, 22.712], [2.501, 9.465, 17.205], [9.729, 2.653, 24.474], [5.774, 7.901, 24.116], [3.111, 2.645, 23.003], [2.234, 7.979, 14.571], [6.828, 5.602, 14.059], [6.282, 7.524, 14.593], [0.088, 8.315, 14.624], [0.063, 9.046, 18.879], [8.011, 3.966, 10.837], [4.552, 7.473, 13.35], [8.336, 0.279, 13.978], [1.953, 4.024, 15.239], [7.252, 9.995, 17.35], [4.324, 4.636, 14.317], [4.924, 0.796, 20.233], [3.857, 0.536, 16.649], [4.985, 6.22, 16.267], [6.341, 3.053, 14.092], [9.724, 6.222, 14.62], [9.623, 2.731, 11.211], [8.001, 4.624, 18.775], [0.205, 4.056, 14.452], [2.665, 7.76, 18.977], [7.43, 9.236, 15.352], [3.228, 9.549, 20.739]]}, "structure_after_r2SCAN": {"cell_angstrom": [10.5, 10.5, 30.0], "elements": "Si O O O O Si O Si O O O O O O O O Si O O O O Si Si O Si Si Si Si O O O O O O O O O Si O O O Si Si O O O Si O Si Si Si Si O O Si O O O O O O O Si Si O O Si Si O Si O O Hf O O O Hf O O Hf O Hf Hf Hf O O O Hf Hf Hf O O O O O O O O O O O Hf O Hf Hf O O O Hf Hf O Hf O Hf O O O O O Hf Hf O O O O O Hf O O O O Hf Hf O Hf O O O O O O O Hf Hf O O Ce Y O O O Ce O Y O Y Ce O O O Y O Ce O O O", "tags": "1111100110011010000000000111011101111111110010011001101101101011000000012121111111212112121212121221222211211111112122222122211122122111222212221111111111111111111111", "positions_angstrom": [[2.69, 10.256, 11.382], [5.808, 4.74, 11.955], [6.918, 4.112, 16.635], [2.193, 6.358, 12.589], [4.099, 0.074, 10.686], [8.188, 0.898, 7.109], [1.486, 5.811, 5.46], [3.022, 7.646, 13.182], [10.349, 7.21, 11.767], [5.612, 6.841, 7.457], [10.018, 4.666, 8.72], [8.574, 8.512, 13.251], [1.204, 4.411, 20.187], [2.063, 1.444, 8.08], [8.76, 8.999, 10.663], [3.98, 1.221, 6.132], [5.26, 0.381, 6.702], [0.76, 6.857, 7.776], [5.217, 0.581, 8.303], [10.128, 4.132, 6.213], [8.543, 2.496, 7.436], [6.962, 6.324, 8.256], [1.515, 7.2, 6.37], [6.756, 0.891, 6.297], [4.861, 9.972, 9.411], [0.932, 5.997, 11.629], [1.158, 0.941, 13.481], [9.212, 6.273, 16.04], [9.312, 0.175, 6.135], [4.776, 9.143, 15.709], [7.682, 6.708, 11.561], [0.308, 4.62, 12.21], [3.102, 7.544, 6.583], [0.202, 10.158, 13.287], [7.716, 6.782, 16.36], [2.667, 8.845, 12.142], [6.263, 9.423, 10.027], [0.429, 1.019, 16.243], [1.587, 10.292, 10.232], [10.423, 1.685, 9.593], [6.401, 5.6, 9.573], [5.82, 4.575, 13.558], [1.259, 4.335, 6.174], [4.125, 8.691, 8.718], [1.433, 5.766, 10.102], [7.865, 5.227, 7.39], [2.407, 1.551, 6.45], [10.046, 2.362, 15.964], [8.832, 7.823, 11.79], [0.943, 5.465, 8.597], [9.067, 4.085, 7.469], [7.736, 9.161, 9.413], [8.538, 1.182, 18.457], [0.387, 9.993, 8.0], [10.013, 7.769, 18.374], [1.206, 1.126, 17.628], [1.448, 0.438, 5.754], [0.189, 2.216, 13.232], [9.938, 10.24, 15.971], [7.754, 7.709, 8.688], [2.442, 0.92, 12.511], [8.077, 10.421, 8.454], [7.039, 5.282, 11.024], [6.389, 2.9, 15.7], [0.643, 8.482, 5.817], [5.111, 9.277, 6.378], [0.287, 9.986, 6.376], [4.492, 8.036, 7.261], [2.027, 2.975, 5.716], [0.948, 0.635, 9.001], [1.867, 4.512, 7.677], [7.434, 1.718, 16.077], [8.533, 9.724, 22.938], [6.147, 6.41, 20.093], [4.652, 9.717, 24.425], [8.845, 2.782, 20.877], [1.808, 2.604, 19.222], [6.103, 2.742, 20.185], [4.824, 2.666, 16.14], [3.702, 7.801, 16.838], [8.602, 9.774, 20.806], [4.979, 4.243, 20.366], [0.698, 0.962, 24.036], [8.694, 3.106, 17.485], [7.418, 0.975, 22.655], [2.546, 6.146, 16.943], [5.235, 7.736, 18.2], [5.95, 0.97, 24.049], [4.471, 7.845, 20.149], [3.29, 6.208, 22.944], [0.159, 6.424, 19.025], [1.844, 9.71, 24.463], [4.864, 4.786, 18.347], [4.653, 6.211, 24.426], [3.468, 6.03, 20.628], [1.845, 6.207, 24.463], [8.265, 1.364, 12.162], [7.098, 6.223, 24.477], [1.848, 2.708, 24.462], [8.673, 6.273, 20.891], [4.703, 4.467, 22.461], [0.701, 7.96, 24.04], [4.699, 0.965, 22.464], [0.7, 4.46, 24.039], [2.126, 5.757, 18.981], [10.146, 7.482, 16.75], [4.656, 2.719, 24.418], [2.549, 3.916, 17.971], [9.507, 1.008, 20.24], [7.608, 7.974, 20.463], [0.978, 0.882, 20.152], [6.455, 5.916, 17.901], [10.248, 3.078, 18.78], [9.646, 4.584, 20.226], [9.946, 0.974, 22.452], [3.438, 2.899, 20.666], [9.95, 7.968, 22.456], [4.703, 7.959, 22.466], [9.903, 9.723, 24.41], [5.949, 4.47, 24.051], [8.536, 6.223, 22.944], [1.635, 0.948, 15.065], [7.421, 7.971, 22.659], [7.098, 2.721, 24.471], [7.095, 9.721, 24.468], [9.596, 4.772, 16.453], [3.787, 4.602, 16.268], [6.019, 9.186, 20.346], [2.172, 0.96, 22.648], [9.904, 6.218, 24.417], [3.344, 1.063, 18.765], [8.534, 2.724, 22.94], [3.289, 9.711, 22.946], [5.671, 0.288, 17.909], [2.031, 9.925, 19.075], [8.391, 8.007, 18.593], [9.947, 4.472, 22.455], [2.176, 7.958, 22.654], [7.42, 4.477, 22.66], [2.172, 4.459, 22.649], [2.625, 9.529, 17.138], [9.906, 2.72, 24.412], [5.951, 7.967, 24.053], [3.288, 2.711, 22.941], [2.355, 7.949, 14.65], [6.868, 5.719, 14.058], [6.337, 7.683, 14.518], [0.224, 8.442, 14.641], [0.191, 9.131, 18.826], [8.152, 4.171, 10.921], [4.612, 7.482, 13.274], [8.44, 0.422, 13.793], [2.104, 3.94, 15.27], [7.618, 10.148, 17.244], [4.415, 4.619, 14.316], [5.096, 0.842, 20.153], [4.048, 0.559, 16.61], [5.07, 6.304, 16.177], [6.516, 3.142, 14.092], [9.864, 6.366, 14.557], [9.684, 2.83, 11.18], [8.127, 4.728, 18.726], [0.358, 4.166, 14.49], [2.754, 7.816, 18.914], [7.295, 9.67, 15.132], [3.377, 9.622, 20.667]]}, "run_times": ["melt and quench of 2 cells with the learned potential PET-MAD, 64 runs (166 atoms): 2,122 to 6,489 s each on 4 vCPUs (AMD EPYC, Intel Xeon).", "r²SCAN relaxation, 128 runs (166 atoms): 437 to 18,633 s each on 16 vCPUs (AMD EPYC, Intel Xeon).", "HSE06 single point, 4 runs (166 atoms): 492 to 839 s each on 16 vCPUs (AMD EPYC)."]}